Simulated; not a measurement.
{"material": "amorphous Y₀.₈Ti₀.₂O₁.₆ on GaN", "family": "amorphous insulators on GaN and silicon carbide", "design": {"channel": "GaN", "host": "Y", "guest": "Ti", "share": 0.2, "nitrogen": 0}, "what": "one periodic stack of amorphous Y₀.₈Ti₀.₂O₁.₆ and GaN(0001), with two interfaces", "formula": "Ga120Ti8Y32H18N120O73", "method": "Quenched from the melt with the learned potential PET-MAD, and partly relaxed in r²SCAN with the channel's inner planes held. The barriers use this stack's line-up, HSE06 edges for the channel, and dielectric-dependent PBE0 edges for the vibrating glass. The channel is two mirrored halves, whose backs are capped with hydrogen and face each other across a gap.", "check_against_measurements": {"summary": "Barriers for holes were compared with 18 photoemission values from three groups, mostly of simple oxides on GaN. A change of insulator within one group's values was 0.63 eV off, against 1.03 eV for predicting no change, but among the metal oxides alone it was hardly better than predicting no change. Barriers for electrons failed the same check (1.6 eV off, no better than no change), and oxynitrides, the interface's own dipole and the other properties are unchecked.", "properties": {"barrier for holes": {"bar": "missed, with an error in a change of 0.63 eV, where 0.5 was allowed and predicting no change gives 1.03", "least_change_taken_as_resolved": "0.65 eV"}}, "failed": {"barrier for electrons": "an error in a change of 1.63 eV, against a bar of 0.50 and 1.60 for predicting no change"}}, "known_limit": "Against 12 measured cases on GaN and SiC, ten of this method's conduction edges were within about 0.8 eV, as often high as low. MgO's was about 3 eV too low, and that of an oxide of Al and Ti 1.5 eV too high. So a change in the barrier for electrons between insulators was no better than predicting none.", "caveats": ["By our own rule, a cell is partly crystallised if its cations' strongest Bragg peak is over half a perfect crystal's. Glassy ones have 0.15 to 0.4 of it, and some lie between.", "The hybrid's gaps of these glasses can miss those of real films by about 2 eV either way. Silica's is 9.9 eV against a measured 8.9 (Afanas'ev and Stesmans, 2000), and MgO's barriers on GaN are 2.3 eV for holes and 0.1 for electrons, against a measured 1.2 and 2.8 (Supardan and colleagues, 2019)."], "quench_ps": 13.8, "partly_crystallised": false, "strongest_bragg_peak_of_the_cations": 0.372, "barriers_ev": {"electrons": 1.435, "holes": 0.918}, "r2scan_gap_at_one_k_point_ev": 2.035, "largest_force_left_ev_angstrom": 0.09, "structure_from_learned_potential": {"lattice_angstrom": [[9.567, 5.524, 0.0], [-9.567, 5.524, 0.0], [0.0, 0.0, 45.429]], "sites_fractional": [["Ga", 0.9952, 0.498, 0.6194], ["Ga", 0.1617, 0.8329, 0.6151], ["Ga", 0.9947, 0.0034, 0.6184], ["Ga", 0.1647, 0.3322, 0.6188], ["Ga", 0.3241, 0.6624, 0.6193], ["Ga", 0.3276, 0.1648, 0.6147], ["Ga", 0.4973, 0.5064, 0.6189], ["Ga", 0.6627, 0.8364, 0.618], ["Ga", 0.4963, 0.9978, 0.6154], ["Ga", 0.6614, 0.3319, 0.6078], ["Ga", 0.8306, 0.6687, 0.6185], ["Ga", 0.8296, 0.171, 0.6192], ["N", 0.1592, 0.6638, 0.6036], ["N", 0.3307, 0.9994, 0.6021], ["N", 0.163, 0.1666, 0.6029], ["N", 0.3296, 0.4997, 0.6034], ["N", 0.4927, 0.8294, 0.6037], ["N", 0.4955, 0.3364, 0.6033], ["N", 0.6651, 0.6696, 0.604], ["N", 0.8262, 0.0041, 0.6034], ["N", 0.6609, 0.1646, 0.6017], ["N", 0.8301, 0.5003, 0.6035], ["N", 0.9957, 0.8348, 0.6032], ["N", 0.9976, 0.3339, 0.6044], ["Ga", 0.1664, 0.6658, 0.5607], ["Ga", 0.333, 0.9995, 0.5596], ["Ga", 0.1648, 0.1666, 0.5603], ["Ga", 0.3324, 0.4998, 0.561], ["Ga", 0.4989, 0.8315, 0.5607], ["Ga", 0.4973, 0.3344, 0.5593], ["Ga", 0.6666, 0.6673, 0.561], ["Ga", 0.8324, 0.0005, 0.5609], ["Ga", 0.6667, 0.1642, 0.5589], ["Ga", 0.8362, 0.5029, 0.5597], ["Ga", 0.9993, 0.8341, 0.5605], ["Ga", 1.0, 0.3333, 0.5613], ["N", 0.0, 0.5, 0.5464], ["N", 0.1667, 0.8333, 0.5464], ["N", 0.0, 0.0, 0.5464], ["N", 0.1667, 0.3333, 0.5464], ["N", 0.3333, 0.6667, 0.5464], ["N", 0.3333, 0.1667, 0.5464], ["N", 0.5, 0.5, 0.5464], ["N", 0.6667, 0.8333, 0.5464], ["N", 0.5, 0.0, 0.5464], ["N", 0.6667, 0.3333, 0.5464], ["N", 0.8333, 0.6667, 0.5464], ["N", 0.8333, 0.1667, 0.5464], ["Ga", 0.0, 0.5, 0.5033], ["Ga", 0.1667, 0.8333, 0.5033], ["Ga", 0.0, 0.0, 0.5033], ["Ga", 0.1667, 0.3333, 0.5033], ["Ga", 0.3333, 0.6667, 0.5033], ["Ga", 0.3333, 0.1667, 0.5033], ["Ga", 0.5, 0.5, 0.5033], ["Ga", 0.6667, 0.8333, 0.5033], ["Ga", 0.5, 0.0, 0.5033], ["Ga", 0.6667, 0.3333, 0.5033], ["Ga", 0.8333, 0.6667, 0.5033], ["Ga", 0.8333, 0.1667, 0.5033], ["N", 0.1667, 0.6667, 0.4892], ["N", 0.3333, 1.0, 0.4892], ["N", 0.1667, 0.1667, 0.4892], ["N", 0.3333, 0.5, 0.4892], ["N", 0.5, 0.8333, 0.4892], ["N", 0.5, 0.3333, 0.4892], ["N", 0.6667, 0.6667, 0.4892], ["N", 0.8333, 1.0, 0.4892], ["N", 0.6667, 0.1667, 0.4892], ["N", 0.8333, 0.5, 0.4892], ["N", 0.0, 0.8333, 0.4892], ["N", 1.0, 0.3333, 0.4892], ["Ga", 0.1667, 0.6667, 0.4461], ["Ga", 0.3333, 1.0, 0.4461], ["Ga", 0.1667, 0.1667, 0.4461], ["Ga", 0.3333, 0.5, 0.4461], ["Ga", 0.5, 0.8333, 0.4461], ["Ga", 0.5, 0.3333, 0.4461], ["Ga", 0.6667, 0.6667, 0.4461], ["Ga", 0.8333, 1.0, 0.4461], ["Ga", 0.6667, 0.1667, 0.4461], ["Ga", 0.8333, 0.5, 0.4461], ["Ga", 0.0, 0.8333, 0.4461], ["Ga", 1.0, 0.3333, 0.4461], ["N", 0.0, 0.5, 0.432], ["N", 0.1667, 0.8333, 0.432], ["N", 0.0, 0.0, 0.432], ["N", 0.1667, 0.3333, 0.432], ["N", 0.3333, 0.6667, 0.432], ["N", 0.3333, 0.1667, 0.432], ["N", 0.5, 0.5, 0.432], ["N", 0.6667, 0.8333, 0.432], ["N", 0.5, 0.0, 0.432], ["N", 0.6667, 0.3333, 0.432], ["N", 0.8333, 0.6667, 0.432], ["N", 0.8333, 0.1667, 0.432], ["Ga", 0.0, 0.5, 0.3889], ["Ga", 0.1667, 0.8333, 0.3889], ["Ga", 0.0, 0.0, 0.3889], ["Ga", 0.1667, 0.3333, 0.3889], ["Ga", 0.3333, 0.6667, 0.3889], ["Ga", 0.3333, 0.1667, 0.3889], ["Ga", 0.5, 0.5, 0.3889], ["Ga", 0.6667, 0.8333, 0.3889], ["Ga", 0.5, 0.0, 0.3889], ["Ga", 0.6667, 0.3333, 0.3889], ["Ga", 0.8333, 0.6667, 0.3889], ["Ga", 0.8333, 0.1667, 0.3889], ["N", 0.1667, 0.6667, 0.3748], ["N", 0.3333, 1.0, 0.3748], ["N", 0.1667, 0.1667, 0.3748], ["N", 0.3333, 0.5, 0.3748], ["N", 0.5, 0.8333, 0.3748], ["N", 0.5, 0.3333, 0.3748], ["N", 0.6667, 0.6667, 0.3748], ["N", 0.8333, 1.0, 0.3748], ["N", 0.6667, 0.1667, 0.3748], ["N", 0.8333, 0.5, 0.3748], ["N", 0.0, 0.8333, 0.3748], ["N", 1.0, 0.3333, 0.3748], ["H", 0.3333, 1.0, 0.3524], ["H", 0.1667, 0.1667, 0.3524], ["H", 0.3333, 0.5, 0.3524], ["H", 0.5, 0.8333, 0.3524], ["H", 0.6667, 0.6667, 0.3524], ["H", 0.6667, 0.1667, 0.3524], ["H", 0.8333, 0.5, 0.3524], ["H", 0.0, 0.8333, 0.3524], ["H", 1.0, 0.3333, 0.3524], ["Ga", 0.9996, 0.4982, 0.9994], ["Ga", 0.1694, 0.8307, 0.9994], ["Ga", 0.0064, 0.0002, 0.9993], ["Ga", 0.1604, 0.3284, 0.9978], ["Ga", 0.3406, 0.6687, 0.001], ["Ga", 0.3345, 0.1633, 0.0002], ["Ga", 0.4945, 0.4933, 0.9972], ["Ga", 0.6681, 0.8351, 0.9992], ["Ga", 0.5015, 0.9962, 0.0013], ["Ga", 0.6646, 0.3311, 0.999], ["Ga", 0.8365, 0.6657, 0.9984], ["Ga", 0.8321, 0.1661, 0.0089], ["N", 0.1686, 0.6632, 0.0139], ["N", 0.3348, 0.9969, 0.0143], ["N", 0.1687, 0.167, 0.014], ["N", 0.3295, 0.4953, 0.0129], ["N", 0.5048, 0.8333, 0.0156], ["N", 0.5005, 0.3324, 0.0139], ["N", 0.6659, 0.6647, 0.0118], ["N", 0.8367, 0.9998, 0.0139], ["N", 0.6656, 0.1666, 0.0153], ["N", 0.8324, 0.4978, 0.0134], ["N", 0.0012, 0.8314, 0.0137], ["N", 0.9995, 0.333, 0.0148], ["Ga", 0.1672, 0.6666, 0.0568], ["Ga", 0.3328, 0.9995, 0.0571], ["Ga", 0.1673, 0.1671, 0.0567], ["Ga", 0.3333, 0.4991, 0.0563], ["Ga", 0.5007, 0.8331, 0.0578], ["Ga", 0.5, 0.3338, 0.0566], ["Ga", 0.6662, 0.6655, 0.0558], ["Ga", 0.8338, 0.9976, 0.0579], ["Ga", 0.6645, 0.1671, 0.0584], ["Ga", 0.8332, 0.4999, 0.0565], ["Ga", 0.0001, 0.8326, 0.0567], ["Ga", 0.0027, 0.3358, 0.0581], ["N", 0.0, 0.5, 0.0713], ["N", 0.1667, 0.8333, 0.0713], ["N", 0.0, 0.0, 0.0713], ["N", 0.1667, 0.3333, 0.0713], ["N", 0.3333, 0.6667, 0.0713], ["N", 0.3333, 0.1667, 0.0713], ["N", 0.5, 0.5, 0.0713], ["N", 0.6667, 0.8333, 0.0713], ["N", 0.5, 0.0, 0.0713], ["N", 0.6667, 0.3333, 0.0713], ["N", 0.8333, 0.6667, 0.0713], ["N", 0.8333, 0.1667, 0.0713], ["Ga", 0.0, 0.5, 0.1143], ["Ga", 0.1667, 0.8333, 0.1143], ["Ga", 0.0, 0.0, 0.1143], ["Ga", 0.1667, 0.3333, 0.1143], ["Ga", 0.3333, 0.6667, 0.1143], ["Ga", 0.3333, 0.1667, 0.1143], ["Ga", 0.5, 0.5, 0.1143], ["Ga", 0.6667, 0.8333, 0.1143], ["Ga", 0.5, 0.0, 0.1143], ["Ga", 0.6667, 0.3333, 0.1143], ["Ga", 0.8333, 0.6667, 0.1143], ["Ga", 0.8333, 0.1667, 0.1143], ["N", 0.1667, 0.6667, 0.1284], ["N", 0.3333, 1.0, 0.1284], ["N", 0.1667, 0.1667, 0.1284], ["N", 0.3333, 0.5, 0.1284], ["N", 0.5, 0.8333, 0.1284], ["N", 0.5, 0.3333, 0.1284], ["N", 0.6667, 0.6667, 0.1284], ["N", 0.8333, 1.0, 0.1284], ["N", 0.6667, 0.1667, 0.1284], ["N", 0.8333, 0.5, 0.1284], ["N", 0.0, 0.8333, 0.1284], ["N", 1.0, 0.3333, 0.1284], ["Ga", 0.1667, 0.6667, 0.1715], ["Ga", 0.3333, 1.0, 0.1715], ["Ga", 0.1667, 0.1667, 0.1715], ["Ga", 0.3333, 0.5, 0.1715], ["Ga", 0.5, 0.8333, 0.1715], ["Ga", 0.5, 0.3333, 0.1715], ["Ga", 0.6667, 0.6667, 0.1715], ["Ga", 0.8333, 1.0, 0.1715], ["Ga", 0.6667, 0.1667, 0.1715], ["Ga", 0.8333, 0.5, 0.1715], ["Ga", 0.0, 0.8333, 0.1715], ["Ga", 1.0, 0.3333, 0.1715], ["N", 0.0, 0.5, 0.1856], ["N", 0.1667, 0.8333, 0.1856], ["N", 0.0, 0.0, 0.1856], ["N", 0.1667, 0.3333, 0.1856], ["N", 0.3333, 0.6667, 0.1856], ["N", 0.3333, 0.1667, 0.1856], ["N", 0.5, 0.5, 0.1856], ["N", 0.6667, 0.8333, 0.1856], ["N", 0.5, 0.0, 0.1856], ["N", 0.6667, 0.3333, 0.1856], ["N", 0.8333, 0.6667, 0.1856], ["N", 0.8333, 0.1667, 0.1856], ["Ga", 0.0, 0.5, 0.2287], ["Ga", 0.1667, 0.8333, 0.2287], ["Ga", 0.0, 0.0, 0.2287], ["Ga", 0.1667, 0.3333, 0.2287], ["Ga", 0.3333, 0.6667, 0.2287], ["Ga", 0.3333, 0.1667, 0.2287], ["Ga", 0.5, 0.5, 0.2287], ["Ga", 0.6667, 0.8333, 0.2287], ["Ga", 0.5, 0.0, 0.2287], ["Ga", 0.6667, 0.3333, 0.2287], ["Ga", 0.8333, 0.6667, 0.2287], ["Ga", 0.8333, 0.1667, 0.2287], ["N", 0.1667, 0.6667, 0.2428], ["N", 0.3333, 1.0, 0.2428], ["N", 0.1667, 0.1667, 0.2428], ["N", 0.3333, 0.5, 0.2428], ["N", 0.5, 0.8333, 0.2428], ["N", 0.5, 0.3333, 0.2428], ["N", 0.6667, 0.6667, 0.2428], ["N", 0.8333, 1.0, 0.2428], ["N", 0.6667, 0.1667, 0.2428], ["N", 0.8333, 0.5, 0.2428], ["N", 0.0, 0.8333, 0.2428], ["N", 1.0, 0.3333, 0.2428], ["H", 0.3333, 1.0, 0.2652], ["H", 0.1667, 0.1667, 0.2652], ["H", 0.3333, 0.5, 0.2652], ["H", 0.5, 0.8333, 0.2652], ["H", 0.6667, 0.6667, 0.2652], ["H", 0.6667, 0.1667, 0.2652], ["H", 0.8333, 0.5, 0.2652], ["H", 0.0, 0.8333, 0.2652], ["H", 1.0, 0.3333, 0.2652], ["O", 0.0304, 0.3734, 0.7297], ["Y", 0.5042, 0.078, 0.8071], ["Y", 0.2536, 0.2137, 0.8596], ["O", 0.8207, 0.9956, 0.7211], ["Y", 0.1845, 0.6473, 0.9359], ["O", 0.6624, 0.31, 0.9587], ["O", 0.1018, 0.3275, 0.8501], ["Y", 0.8915, 0.8852, 0.8633], ["O", 0.9931, 0.8448, 0.7106], ["O", 0.8401, 0.6668, 0.6586], ["O", 0.2073, 0.7488, 0.839], ["O", 0.8362, 0.5686, 0.7722], ["Ti", 0.8192, 0.6961, 0.7972], ["Y", 0.3423, 0.3235, 0.6846], ["Y", 0.4674, 0.4847, 0.8062], ["O", 0.9253, 0.7516, 0.8293], ["O", 0.4697, 0.4157, 0.7598], ["Y", 0.622, 0.8696, 0.8246], ["O", 0.3371, 0.0761, 0.8338], ["O", 0.7892, 0.1979, 0.657], ["O", 0.2858, 0.4093, 0.8952], ["O", 0.8936, 0.2541, 0.8972], ["Y", 0.8405, 0.1962, 0.7509], ["Y", 0.2857, 0.2902, 0.9342], ["O", 0.6679, 0.741, 0.8525], ["O", 0.1664, 0.6712, 0.7173], ["O", 0.3179, 0.4813, 0.7105], ["Y", 0.1398, 0.9076, 0.8105], ["O", 0.5044, 0.8485, 0.7193], ["O", 0.3386, 0.1551, 0.6557], ["O", 0.6574, 0.7085, 0.7872], ["Y", 0.6566, 0.4092, 0.8629], ["O", 0.9012, 0.3634, 0.7859], ["O", 0.3764, 0.7061, 0.9608], ["O", 0.3375, 0.1403, 0.8975], ["Y", 0.4731, 0.6679, 0.6873], ["O", 0.1495, 0.553, 0.8883], ["O", 0.5169, 0.7168, 0.9112], ["O", 0.0105, 0.654, 0.912], ["O", 0.8957, 0.5196, 0.8601], ["Ti", 0.2815, 0.6914, 0.8054], ["O", 0.1595, 0.7433, 0.7811], ["O", 0.6286, 0.2173, 0.8901], ["O", 0.2343, 0.1949, 0.7268], ["O", 0.0008, 0.4904, 0.9592], ["O", 0.1004, 0.8549, 0.8773], ["Y", 0.4926, 0.136, 0.933], ["Ti", 0.0886, 0.3498, 0.8873], ["O", 0.5552, 0.3485, 0.7046], ["Y", 0.8311, 0.8369, 0.6828], ["O", 0.6779, 0.8569, 0.9584], ["Y", 0.662, 0.6626, 0.9339], ["Y", 0.132, 0.4656, 0.6875], ["O", 0.5379, 0.9842, 0.8497], ["O", 0.6817, 0.5156, 0.9045], ["O", 0.2498, 0.3162, 0.8026], ["Y", 0.2216, 0.3645, 0.7554], ["Y", 0.3387, 0.9589, 0.873], ["O", 0.9756, 0.4957, 0.66], ["Y", 0.6735, 0.5294, 0.7355], ["Ti", 0.3364, 0.0023, 0.6719], ["O", 0.1251, 0.3015, 0.9581], ["Y", 0.0217, 0.6932, 0.6873], ["O", 0.9545, 0.8607, 0.7772], ["Y", 0.4455, 0.5946, 0.8719], ["Ti", 0.7491, 0.3819, 0.7981], ["O", 0.1706, 0.8172, 0.9594], ["Y", 0.3229, 0.8478, 0.7444], ["Y", 0.0398, 0.8565, 0.9297], ["O", 0.4041, 0.647, 0.8272], ["O", 0.4923, 0.5089, 0.6588], ["Y", 0.9957, 0.1809, 0.8147], ["O", 0.3419, 0.1573, 0.96], ["O", 0.1729, 0.3294, 0.6589], ["O", 0.8589, 0.5182, 0.7155], ["O", 0.7232, 0.0209, 0.7843], ["O", 0.6481, 0.8398, 0.659], ["O", 0.1834, 0.8515, 0.6561], ["Y", 0.8239, 0.4692, 0.9311], ["O", 0.4576, 0.4116, 0.852], ["O", 0.6176, 0.2586, 0.7729], ["Y", 0.0241, 0.5493, 0.7552], ["O", 0.9684, 0.0056, 0.6568], ["O", 0.6837, 0.2644, 0.8292], ["O", 0.0801, 0.1665, 0.8998], ["O", 0.0649, 0.0471, 0.8336], ["Y", 0.8973, 0.0686, 0.9299], ["Y", 0.03, 0.0109, 0.7403], ["O", 0.6757, 0.0045, 0.909], ["O", 0.0175, 0.1713, 0.7669], ["O", 0.5349, 0.0023, 0.9617], ["O", 0.3022, 0.6452, 0.6591], ["O", 0.4793, 0.4807, 0.9567], ["O", 0.4917, 0.0062, 0.6569], ["O", 0.2262, 0.5534, 0.7778], ["O", 0.3832, 0.8791, 0.914], ["O", 0.858, 0.8661, 0.9102], ["O", 0.3284, 0.0232, 0.7729], ["Ti", 0.0562, 0.6521, 0.8716], ["O", 0.7019, 0.1902, 0.7153], ["Y", 0.6493, 0.844, 0.7517], ["Y", 0.4284, 0.2037, 0.7435], ["Y", 0.6696, 0.0229, 0.687], ["O", 0.8114, 0.0485, 0.8495], ["O", 0.682, 0.4991, 0.8153], ["O", 0.3512, 0.0119, 0.7108], ["Y", 0.7483, 0.3538, 0.6849], ["Ti", 0.5148, 0.8508, 0.9359], ["O", 0.009, 0.9999, 0.9592], ["Ti", 0.7167, 0.1164, 0.8781], ["O", 0.841, 0.6601, 0.9573], ["O", 0.4401, 0.8444, 0.788], ["O", 0.6561, 0.6974, 0.717]]}, "structure_after_r2scan": {"lattice_angstrom": [[9.567, 5.524, 0.0], [-9.567, 5.524, 0.0], [0.0, 0.0, 45.429]], "sites_fractional": [["Ga", 0.9965, 0.4996, 0.6197], ["Ga", 0.1631, 0.8344, 0.6156], ["Ga", 0.9971, 0.0047, 0.6189], ["Ga", 0.166, 0.3336, 0.6193], ["Ga", 0.3258, 0.6637, 0.6198], ["Ga", 0.3294, 0.1665, 0.6151], ["Ga", 0.4983, 0.5077, 0.6192], ["Ga", 0.6642, 0.8378, 0.6185], ["Ga", 0.4978, 0.9989, 0.6157], ["Ga", 0.6628, 0.3331, 0.6082], ["Ga", 0.8319, 0.6704, 0.6191], ["Ga", 0.8308, 0.1726, 0.6198], ["N", 0.161, 0.6655, 0.6039], ["N", 0.3323, 0.0008, 0.6024], ["N", 0.1649, 0.1683, 0.6032], ["N", 0.3306, 0.5011, 0.6036], ["N", 0.4943, 0.8307, 0.604], ["N", 0.497, 0.3378, 0.6034], ["N", 0.6665, 0.6712, 0.6043], ["N", 0.8284, 0.0056, 0.6041], ["N", 0.6624, 0.1657, 0.602], ["N", 0.8314, 0.5019, 0.6038], ["N", 0.9973, 0.8358, 0.6034], ["N", 0.9987, 0.3353, 0.6047], ["Ga", 0.1666, 0.6661, 0.561], ["Ga", 0.3331, 0.9997, 0.5598], ["Ga", 0.165, 0.1669, 0.5606], ["Ga", 0.3324, 0.5001, 0.5612], ["Ga", 0.499, 0.8315, 0.5609], ["Ga", 0.4974, 0.3346, 0.5595], ["Ga", 0.6668, 0.6676, 0.5613], ["Ga", 0.8326, 0.0007, 0.5613], ["Ga", 0.6669, 0.1643, 0.5592], ["Ga", 0.8364, 0.5033, 0.56], ["Ga", 0.9995, 0.8343, 0.5608], ["Ga", 0.0002, 0.3335, 0.5615], ["N", 0.0, 0.5, 0.5464], ["N", 0.1667, 0.8333, 0.5464], ["N", 0.0, 0.0, 0.5464], ["N", 0.1667, 0.3333, 0.5464], ["N", 0.3333, 0.6667, 0.5464], ["N", 0.3333, 0.1667, 0.5464], ["N", 0.5, 0.5, 0.5464], ["N", 0.6667, 0.8333, 0.5464], ["N", 0.5, 0.0, 0.5464], ["N", 0.6667, 0.3333, 0.5464], ["N", 0.8333, 0.6667, 0.5464], ["N", 0.8333, 0.1667, 0.5464], ["Ga", 0.0, 0.5, 0.5033], ["Ga", 0.1667, 0.8333, 0.5033], ["Ga", 0.0, 0.0, 0.5033], ["Ga", 0.1667, 0.3333, 0.5033], ["Ga", 0.3333, 0.6667, 0.5033], ["Ga", 0.3333, 0.1667, 0.5033], ["Ga", 0.5, 0.5, 0.5033], ["Ga", 0.6667, 0.8333, 0.5033], ["Ga", 0.5, 0.0, 0.5033], ["Ga", 0.6667, 0.3333, 0.5033], ["Ga", 0.8333, 0.6667, 0.5033], ["Ga", 0.8333, 0.1667, 0.5033], ["N", 0.1667, 0.6667, 0.4892], ["N", 0.3333, 1.0, 0.4892], ["N", 0.1667, 0.1667, 0.4892], ["N", 0.3333, 0.5, 0.4892], ["N", 0.5, 0.8333, 0.4892], ["N", 0.5, 0.3333, 0.4892], ["N", 0.6667, 0.6667, 0.4892], ["N", 0.8333, 1.0, 0.4892], ["N", 0.6667, 0.1667, 0.4892], ["N", 0.8333, 0.5, 0.4892], ["N", 0.0, 0.8333, 0.4892], ["N", 1.0, 0.3333, 0.4892], ["Ga", 0.1667, 0.6667, 0.4461], ["Ga", 0.3333, 1.0, 0.4461], ["Ga", 0.1667, 0.1667, 0.4461], ["Ga", 0.3333, 0.5, 0.4461], ["Ga", 0.5, 0.8333, 0.4461], ["Ga", 0.5, 0.3333, 0.4461], ["Ga", 0.6667, 0.6667, 0.4461], ["Ga", 0.8333, 1.0, 0.4461], ["Ga", 0.6667, 0.1667, 0.4461], ["Ga", 0.8333, 0.5, 0.4461], ["Ga", 0.0, 0.8333, 0.4461], ["Ga", 1.0, 0.3333, 0.4461], ["N", 0.0, 0.5, 0.432], ["N", 0.1667, 0.8333, 0.432], ["N", 0.0, 0.0, 0.432], ["N", 0.1667, 0.3333, 0.432], ["N", 0.3333, 0.6667, 0.432], ["N", 0.3333, 0.1667, 0.432], ["N", 0.5, 0.5, 0.432], ["N", 0.6667, 0.8333, 0.432], ["N", 0.5, 0.0, 0.432], ["N", 0.6667, 0.3333, 0.432], ["N", 0.8333, 0.6667, 0.432], ["N", 0.8333, 0.1667, 0.432], ["Ga", 0.0, 0.5, 0.3889], ["Ga", 0.1667, 0.8333, 0.3889], ["Ga", 0.0, 0.0, 0.3889], ["Ga", 0.1667, 0.3333, 0.3889], ["Ga", 0.3333, 0.6667, 0.3889], ["Ga", 0.3333, 0.1667, 0.3889], ["Ga", 0.5, 0.5, 0.3889], ["Ga", 0.6667, 0.8333, 0.3889], ["Ga", 0.5, 0.0, 0.3889], ["Ga", 0.6667, 0.3333, 0.3889], ["Ga", 0.8333, 0.6667, 0.3889], ["Ga", 0.8333, 0.1667, 0.3889], ["N", 0.1667, 0.6667, 0.3748], ["N", 0.3333, 1.0, 0.3748], ["N", 0.1667, 0.1667, 0.3748], ["N", 0.3333, 0.5, 0.3748], ["N", 0.5, 0.8333, 0.3748], ["N", 0.5, 0.3333, 0.3748], ["N", 0.6667, 0.6667, 0.3748], ["N", 0.8333, 1.0, 0.3748], ["N", 0.6667, 0.1667, 0.3748], ["N", 0.8333, 0.5, 0.3748], ["N", 0.0, 0.8333, 0.3748], ["N", 1.0, 0.3333, 0.3748], ["H", 0.3333, 1.0, 0.3524], ["H", 0.1667, 0.1667, 0.3524], ["H", 0.3333, 0.5, 0.3524], ["H", 0.5, 0.8333, 0.3524], ["H", 0.6667, 0.6667, 0.3524], ["H", 0.6667, 0.1667, 0.3524], ["H", 0.8333, 0.5, 0.3524], ["H", 0.0, 0.8333, 0.3524], ["H", 1.0, 0.3333, 0.3524], ["Ga", 0.0011, 0.4978, 0.9988], ["Ga", 0.1713, 0.8303, 0.9995], ["Ga", 0.0096, 0.0005, 0.9992], ["Ga", 0.1626, 0.3276, 0.9981], ["Ga", 0.3425, 0.6688, 0.0012], ["Ga", 0.3386, 0.1634, 0.0005], ["Ga", 0.4967, 0.4929, 0.9975], ["Ga", 0.6701, 0.8341, 0.9993], ["Ga", 0.5042, 0.9962, 0.0015], ["Ga", 0.6695, 0.3327, 0.9982], ["Ga", 0.8384, 0.6664, 0.9987], ["Ga", 0.8341, 0.1665, 0.0085], ["N", 0.1703, 0.6627, 0.0138], ["N", 0.3371, 0.9962, 0.0144], ["N", 0.1723, 0.1668, 0.0142], ["N", 0.3316, 0.4954, 0.0131], ["N", 0.5071, 0.8332, 0.0157], ["N", 0.5048, 0.3328, 0.0138], ["N", 0.6671, 0.6641, 0.0123], ["N", 0.8392, 0.0, 0.0137], ["N", 0.6677, 0.1672, 0.0153], ["N", 0.8354, 0.4986, 0.0133], ["N", 0.0042, 0.8322, 0.014], ["N", 0.0017, 0.3332, 0.0148], ["Ga", 0.1671, 0.6664, 0.0566], ["Ga", 0.333, 0.9993, 0.0571], ["Ga", 0.1677, 0.167, 0.0567], ["Ga", 0.3334, 0.499, 0.0562], ["Ga", 0.5008, 0.8331, 0.0578], ["Ga", 0.5009, 0.3339, 0.0565], ["Ga", 0.6663, 0.6654, 0.0558], ["Ga", 0.8341, 0.9977, 0.0576], ["Ga", 0.6648, 0.1674, 0.0581], ["Ga", 0.8334, 0.4999, 0.0563], ["Ga", 0.0005, 0.8327, 0.0566], ["Ga", 0.0029, 0.336, 0.0578], ["N", 0.0, 0.5, 0.0713], ["N", 0.1667, 0.8333, 0.0713], ["N", 0.0, 0.0, 0.0713], ["N", 0.1667, 0.3333, 0.0713], ["N", 0.3333, 0.6667, 0.0713], ["N", 0.3333, 0.1667, 0.0713], ["N", 0.5, 0.5, 0.0713], ["N", 0.6667, 0.8333, 0.0713], ["N", 0.5, 0.0, 0.0713], ["N", 0.6667, 0.3333, 0.0713], ["N", 0.8333, 0.6667, 0.0713], ["N", 0.8333, 0.1667, 0.0713], ["Ga", 0.0, 0.5, 0.1143], ["Ga", 0.1667, 0.8333, 0.1143], ["Ga", 0.0, 0.0, 0.1143], ["Ga", 0.1667, 0.3333, 0.1143], ["Ga", 0.3333, 0.6667, 0.1143], ["Ga", 0.3333, 0.1667, 0.1143], ["Ga", 0.5, 0.5, 0.1143], ["Ga", 0.6667, 0.8333, 0.1143], ["Ga", 0.5, 0.0, 0.1143], ["Ga", 0.6667, 0.3333, 0.1143], ["Ga", 0.8333, 0.6667, 0.1143], ["Ga", 0.8333, 0.1667, 0.1143], ["N", 0.1667, 0.6667, 0.1284], ["N", 0.3333, 1.0, 0.1284], ["N", 0.1667, 0.1667, 0.1284], ["N", 0.3333, 0.5, 0.1284], ["N", 0.5, 0.8333, 0.1284], ["N", 0.5, 0.3333, 0.1284], ["N", 0.6667, 0.6667, 0.1284], ["N", 0.8333, 1.0, 0.1284], ["N", 0.6667, 0.1667, 0.1284], ["N", 0.8333, 0.5, 0.1284], ["N", 0.0, 0.8333, 0.1284], ["N", 1.0, 0.3333, 0.1284], ["Ga", 0.1667, 0.6667, 0.1715], ["Ga", 0.3333, 1.0, 0.1715], ["Ga", 0.1667, 0.1667, 0.1715], ["Ga", 0.3333, 0.5, 0.1715], ["Ga", 0.5, 0.8333, 0.1715], ["Ga", 0.5, 0.3333, 0.1715], ["Ga", 0.6667, 0.6667, 0.1715], ["Ga", 0.8333, 1.0, 0.1715], ["Ga", 0.6667, 0.1667, 0.1715], ["Ga", 0.8333, 0.5, 0.1715], ["Ga", 0.0, 0.8333, 0.1715], ["Ga", 1.0, 0.3333, 0.1715], ["N", 0.0, 0.5, 0.1856], ["N", 0.1667, 0.8333, 0.1856], ["N", 0.0, 0.0, 0.1856], ["N", 0.1667, 0.3333, 0.1856], ["N", 0.3333, 0.6667, 0.1856], ["N", 0.3333, 0.1667, 0.1856], ["N", 0.5, 0.5, 0.1856], ["N", 0.6667, 0.8333, 0.1856], ["N", 0.5, 0.0, 0.1856], ["N", 0.6667, 0.3333, 0.1856], ["N", 0.8333, 0.6667, 0.1856], ["N", 0.8333, 0.1667, 0.1856], ["Ga", 0.0, 0.5, 0.2287], ["Ga", 0.1667, 0.8333, 0.2287], ["Ga", 0.0, 0.0, 0.2287], ["Ga", 0.1667, 0.3333, 0.2287], ["Ga", 0.3333, 0.6667, 0.2287], ["Ga", 0.3333, 0.1667, 0.2287], ["Ga", 0.5, 0.5, 0.2287], ["Ga", 0.6667, 0.8333, 0.2287], ["Ga", 0.5, 0.0, 0.2287], ["Ga", 0.6667, 0.3333, 0.2287], ["Ga", 0.8333, 0.6667, 0.2287], ["Ga", 0.8333, 0.1667, 0.2287], ["N", 0.1667, 0.6667, 0.2428], ["N", 0.3333, 1.0, 0.2428], ["N", 0.1667, 0.1667, 0.2428], ["N", 0.3333, 0.5, 0.2428], ["N", 0.5, 0.8333, 0.2428], ["N", 0.5, 0.3333, 0.2428], ["N", 0.6667, 0.6667, 0.2428], ["N", 0.8333, 1.0, 0.2428], ["N", 0.6667, 0.1667, 0.2428], ["N", 0.8333, 0.5, 0.2428], ["N", 0.0, 0.8333, 0.2428], ["N", 1.0, 0.3333, 0.2428], ["H", 0.3333, 1.0, 0.2652], ["H", 0.1667, 0.1667, 0.2652], ["H", 0.3333, 0.5, 0.2652], ["H", 0.5, 0.8333, 0.2652], ["H", 0.6667, 0.6667, 0.2652], ["H", 0.6667, 0.1667, 0.2652], ["H", 0.8333, 0.5, 0.2652], ["H", 0.0, 0.8333, 0.2652], ["H", 1.0, 0.3333, 0.2652], ["O", 0.0344, 0.3775, 0.7303], ["Y", 0.5058, 0.0813, 0.8076], ["Y", 0.2583, 0.2144, 0.8595], ["O", 0.8251, 0.0001, 0.7216], ["Y", 0.1891, 0.648, 0.9357], ["O", 0.6756, 0.3094, 0.9582], ["O", 0.1086, 0.3253, 0.8508], ["Y", 0.8966, 0.8844, 0.8639], ["O", 0.9937, 0.845, 0.712], ["O", 0.8432, 0.6725, 0.6591], ["O", 0.2122, 0.7527, 0.8391], ["O", 0.8392, 0.572, 0.7727], ["Ti", 0.8209, 0.6977, 0.798], ["Y", 0.3439, 0.3255, 0.6849], ["Y", 0.4706, 0.4907, 0.8067], ["O", 0.9308, 0.7509, 0.8296], ["O", 0.4758, 0.4197, 0.7602], ["Y", 0.6275, 0.8731, 0.8254], ["O", 0.3379, 0.0737, 0.8344], ["O", 0.7905, 0.1994, 0.6577], ["O", 0.2893, 0.4113, 0.8975], ["O", 0.9085, 0.2674, 0.9018], ["Y", 0.8456, 0.2003, 0.7518], ["Y", 0.2872, 0.2829, 0.9346], ["O", 0.6714, 0.7443, 0.8533], ["O", 0.1699, 0.6752, 0.7176], ["O", 0.3222, 0.4844, 0.7109], ["Y", 0.1425, 0.9081, 0.81], ["O", 0.5096, 0.8507, 0.7205], ["O", 0.3454, 0.16, 0.656], ["O", 0.6593, 0.7127, 0.7883], ["Y", 0.6554, 0.4117, 0.8632], ["O", 0.9045, 0.3679, 0.7867], ["O", 0.3784, 0.7055, 0.9611], ["O", 0.3511, 0.1454, 0.8968], ["Y", 0.4783, 0.6706, 0.688], ["O", 0.1617, 0.5577, 0.8876], ["O", 0.5202, 0.714, 0.9117], ["O", 0.0081, 0.6403, 0.9119], ["O", 0.8966, 0.5117, 0.861], ["Ti", 0.287, 0.697, 0.8056], ["O", 0.164, 0.7469, 0.7812], ["O", 0.6542, 0.2348, 0.8925], ["O", 0.2394, 0.1987, 0.7272], ["O", 0.0047, 0.487, 0.9587], ["O", 0.0993, 0.8487, 0.8792], ["Y", 0.4995, 0.1346, 0.9331], ["Ti", 0.0955, 0.3498, 0.8882], ["O", 0.56, 0.3523, 0.7048], ["Y", 0.8369, 0.8437, 0.6835], ["O", 0.6789, 0.8514, 0.9587], ["Y", 0.6644, 0.6514, 0.9337], ["Y", 0.1363, 0.47, 0.6881], ["O", 0.5477, 0.9932, 0.8523], ["O", 0.6934, 0.5093, 0.9053], ["O", 0.2548, 0.3185, 0.8028], ["Y", 0.2266, 0.3685, 0.7558], ["Y", 0.3334, 0.9538, 0.8739], ["O", 0.9793, 0.4995, 0.6604], ["Y", 0.6778, 0.5329, 0.7357], ["Ti", 0.3397, 0.0049, 0.672], ["O", 0.1269, 0.294, 0.9588], ["Y", 0.0243, 0.6968, 0.6878], ["O", 0.955, 0.8653, 0.7781], ["Y", 0.4361, 0.5957, 0.8727], ["Ti", 0.7511, 0.3844, 0.7985], ["O", 0.1716, 0.8136, 0.9596], ["Y", 0.3273, 0.8506, 0.7446], ["Y", 0.0251, 0.8364, 0.9313], ["O", 0.4088, 0.6541, 0.8276], ["O", 0.4939, 0.5111, 0.6591], ["Y", 0.0008, 0.1811, 0.8151], ["O", 0.3533, 0.1584, 0.9605], ["O", 0.175, 0.3324, 0.6593], ["O", 0.8637, 0.521, 0.7161], ["O", 0.7337, 0.0245, 0.7857], ["O", 0.6538, 0.8446, 0.6596], ["O", 0.1858, 0.8538, 0.6566], ["Y", 0.8312, 0.4291, 0.9246], ["O", 0.4582, 0.418, 0.8527], ["O", 0.6204, 0.2593, 0.7735], ["Y", 0.0273, 0.5528, 0.7555], ["O", 0.9822, 0.0081, 0.6576], ["O", 0.6821, 0.2666, 0.8297], ["O", 0.0864, 0.1655, 0.8995], ["O", 0.0685, 0.0463, 0.8341], ["Y", 0.9057, 0.0688, 0.9297], ["Y", 0.0352, 0.0155, 0.741], ["O", 0.6822, 0.0087, 0.9095], ["O", 0.0231, 0.176, 0.7671], ["O", 0.5395, 0.001, 0.9621], ["O", 0.3077, 0.6494, 0.6597], ["O", 0.4804, 0.4764, 0.9573], ["O", 0.494, 0.0065, 0.6572], ["O", 0.2356, 0.5603, 0.7778], ["O", 0.3887, 0.8794, 0.9142], ["O", 0.8581, 0.8642, 0.9103], ["O", 0.3321, 0.0269, 0.773], ["Ti", 0.0575, 0.6484, 0.8718], ["O", 0.7047, 0.193, 0.7163], ["Y", 0.6579, 0.8486, 0.7525], ["Y", 0.4339, 0.2078, 0.7435], ["Y", 0.6692, 0.0248, 0.6882], ["O", 0.8178, 0.0535, 0.851], ["O", 0.684, 0.5022, 0.8158], ["O", 0.3564, 0.0144, 0.7108], ["Y", 0.7532, 0.3563, 0.6857], ["Ti", 0.5207, 0.8482, 0.9365], ["O", 0.0154, 0.9987, 0.9592], ["Ti", 0.7154, 0.1131, 0.8778], ["O", 0.8449, 0.6696, 0.9583], ["O", 0.4461, 0.8535, 0.7894], ["O", 0.6611, 0.7017, 0.7176]]}, "definitions": "The barrier for holes is the channel's valence edge less the insulator's, and that for electrons is the insulator's conduction edge less the channel's. By our own rule, the glass's valence edge passes over one filled level for every 20 anions, which in oxides usually puts it 0.2 to 0.7 eV under the highest, and with nitrogen can put it further. Its conduction edge passes over up to as many empty levels that are spread over fewer than ten atoms.", "run_times": ["r²SCAN and HSE06 on the channel's crystal (4 atoms): 11 s on 16 vCPUs (Intel Xeon).", "melt, quench and vibrations of the glass with PET-MAD, 6 runs (104 atoms): 2,164 to 2,673 s each on 4 vCPUs (AMD EPYC).", "r²SCAN relaxation of the glass in the DFT code, 6 runs (104 atoms): 203 to 1,506 s each on 16 vCPUs (AMD EPYC, Intel Xeon).", "levels of the glass in the DFT code, once with HSE06 and twice with dielectric-dependent PBE0, 6 runs (104 atoms): 273 to 730 s each on 16 vCPUs (AMD EPYC, Intel Xeon).", "melt and quench of the insulator on the channel with PET-MAD, 10 runs (281 atoms): 1,304 to 1,877 s each on 16 vCPUs (AMD EPYC).", "r²SCAN relaxation of the stack in the DFT code, 10 runs (371 atoms): 334 to 1,432 s each on 16 vCPUs (AMD EPYC, Intel Xeon)."]}